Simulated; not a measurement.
{"formula": "Ba2CuPaS5", "space_group": "Cmc2_1", "property": "effective masses", "method": {"name": "r²SCAN+rVV10 without spin–orbit coupling or phonons, as the bare bands' conductivity masses, averaged over each edge's carriers at 300 K", "program": "The DFT code and BoltzTraP2 26.3.1"}, "notes": ["A carrier's mass is the harmonic mean over directions.", "The distance to the next band is the least at one k-point, among the states within 0.1 eV of the edge.", "Values are capped at 50 mₑ. A heavier mass is only rough, and the interpolation's noise can make it far too light.", "In reality an actinide's 5f bands are much changed by spin–orbit coupling and by correlation, which are left out, so the figures for any edge that is made of them are only a rough guide.", "Coordinates of k are in the reciprocal axes of the conventional cell.", "The remaining notes are on the crystal's structure and ground state.", "Few compounds of Pa have been made, so a missing competing phase is likelier than usual.", "r²SCAN+rVV10 puts Cu's and Ag's filled d levels too high, so such a compound's gap is typically 0.6 to 1.1 eV too narrow, and can close.", "With spin–orbit coupling a gap in r²SCAN+rVV10 is usually too narrow, so it needn't be nearer the real one than the gap without."], "caution": "Some of these results are doubtful; see the notes after them.", "values": {"electron_mass_mₑ": 11, "electron_masses_by_direction_mₑ": {"along a": 4.8, "along c": 18, "along b": "over 50"}, "electron_density_of_states_mass_mₑ": 17, "effective_density_of_conduction_states_at_300_K_per_cm3": 1.8e+21, "conduction_bottom_at": "zone-boundary point k = (0.5, 0.5, 0.5)", "distance_to_the_next_conduction_band_eV": 0.0, "hole_mass_mₑ": 1.4, "hole_masses_by_direction_mₑ": {"along c": 0.91, "along a": 1.0, "along b": "over 50"}, "hole_density_of_states_mass_mₑ": 2.4, "effective_density_of_valence_states_at_300_K_per_cm3": 9.4e+19, "valence_top_at": "zone-boundary point k = (0, 1, 0)", "distance_to_the_next_valence_band_eV": 0.11}, "structure": {"cell": {"a": 4.11, "b": 17.408, "c": 12.829}, "sites": [["Ba", "4a", 0, 0.1128, 0], ["Ba", "4a", 0, 0.1161, 0.3563], ["Cu", "4a", 0, 0.4362, 0.2668], ["Pa", "4a", 0, 0.1908, 0.6721], ["S", "4a", 0, 0.0441, 0.6763], ["S", "4a", 0, 0.3018, 0.0339], ["S", "4a", 0, 0.3059, 0.312], ["S", "4a", 0, 0.3399, 0.677], ["S", "4a", 0, 0.5001, 0.421]], "relaxed_in": "r²SCAN+rVV10", "starting_structure": "a calculated one from the Alexandria database"}, "ground_state": {"method": "r²SCAN+rVV10", "program": "dft", "energy_above_hull_meV_per_atom": 0, "magnetic_order": "none"}, "notes_on_the_results": {"notes": ["Electrons, whose edge lies at the zone-boundary point k = (0.5, 0.5, 0.5): 4.75 mₑ along a, 18.4 along c and 1600 along b, with a harmonic mean of 11.3. Their density-of-states mass, with all bands and valleys, is 17.4 mₑ. Two bands meet at the edge, to within 5 meV.", "Holes, whose edge lies at the zone-boundary point k = (0, 1, 0): 0.91 mₑ along c, 1.02 along a and 200 along b, with a harmonic mean of 1.44. Their density-of-states mass, with all bands and valleys, is 2.41 mₑ. At the edge's own wavevector, the next band lies 0.20 eV lower. Among the states within 0.1 eV of the edge, that vertical distance falls to about 0.11 eV.", "HSE06 puts the conduction bottom at zone-boundary point k = (0, 1, 0), so the electrons' masses may differ from these.", "The gap of these bands, 0.67 eV, is well under HSE06's with spin–orbit coupling, 1.39, so their edges may be other states than the real ones, or have other shapes."], "on_the_method": {"known_error": "We have no test on bands as narrow as its electrons', whose masses depend strongly on the functional, and whose real carriers often hop as small polarons."}}, "run_times": {"this_property": ["r²SCAN+rVV10 single point with band energies, 7 runs (18 atoms, 81 k-points): from 15 s (bands at 28 k-points) to 75 s (bands at 320 k-points) on 16 vCPUs (Intel Xeon), summing to 5.1 min.", "BoltzTraP2, band interpolation and Boltzmann transport (18 atoms, 12 bands, 506 irreducible k-points): 20 s on 4 vCPUs (AMD EPYC).", "Together these used 83 vCPU-minutes."]}}